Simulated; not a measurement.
{"formula": "(NO2)IrF6", "space_group": "Cmmm", "property": "relaxed structure and formation energy", "method": {"name": "r²SCAN+rVV10", "program": "our DFT code", "known_error": "On crystals of molecules or chains in our tests, it missed measured formation enthalpies by 0.07 eV per atom and volumes by 3% on average; but in 131 F-rich crystals, r²SCAN+rVV10, mostly without a U, made every volume smaller than the measured one, by 6% on average. Its competing phases and elements may have used any of our builds. Put on one zero, their energies agreed within 0.13 meV per atom in nine of ten, but about one magnetic run in fifty ended in another state."}, "notes": ["The values with spin–orbit coupling rest on a further run, with no atom moved and the spins started along c. All the others leave it out. In our tests on six compounds, our DFT code and VASP differed by 0.01 eV per atom on average in the coupling's effect on the formation energy.", "The hull is built from a list of measured and predicted phases of these elements, in the same method. Most of those were relaxed by a learned potential and then loosely by DFT, which in a few left the potential's cell as it was.", "In our tests the cohesive energies of 22 transition metals missed by 0.4 eV per atom on average, and a compound carries its elements' errors in proportion.", "The cohesive energy is relative to free atoms, and not to free molecules.", "A label such as F1 counts that element's sites, in the structure's order.", "The formation energy is relative to fcc Ir, N₂ molecules, O₂ molecules and F₂ molecules.", "Its gap is called direct or indirect in the zone of the magnetic cell, which is twice as large as the crystal's primitive cell and folds its bands.", "Without a U, the gap in r²SCAN+rVV10 of a compound with moments on an open d shell can be several times too narrow.", "The magnetic orders were compared without spin–orbit coupling, which is strong on Ir, and can change which is lowest.", "r²SCAN+rVV10 can choose the wrong magnetic order, or give one to a crystal that really has none."], "caution": "Some of these results are doubtful; see the notes after them.", "structure": {"cell": {"a": 6.727, "b": 6.567, "c": 5.638}, "sites": [["Ir", "2a", 0, 0, 0], ["N", "2c", 0.5, 0, 0.5], ["O", "4j", 0, 0.3302, 0.5], ["F", "4i", 0, 0.2816, 0], ["F", "8o", 0.1938, 0, 0.247]], "relaxed_in": "r²SCAN+rVV10", "before_relaxation": {"source": "a calculated one, made by putting other elements into a structure from the Materials Project or the Crystallography Open Database and relaxing it with the learned potential PET-OMat", "space_group": "Cmmm", "cell": {"a": 7.058, "b": 7.717, "c": 5.654}, "sites": [["Ir", "2a", 0, 0, 0], ["N", "2c", 0.5, 0, 0.5], ["O", "4j", 0, 0.3524, 0.5], ["F", "4i", 0, 0.2464, 0], ["F", "8o", 0.1901, 0, 0.2414]]}}, "values": {"formation_energy_eV_per_atom": -1.273, "energy_above_hull_meV_per_atom": 0, "cohesive_energy_eV_per_atom": 3.61, "band_gap_eV": 0.51, "gap_is_direct": true, "least_direct_gap_eV": 0.51, "density_g_per_cm3": 4.7, "volume_Å3_per_atom": 12.45, "magnetic_order": "antiferromagnetic", "kind_of_order_is_decided_in_this_method": true, "net_moment_μB_per_formula_unit": 0.0, "formation_energy_with_spin_orbit_eV_per_atom": -1.296, "band_gap_with_spin_orbit_eV": 0.62, "dimensions_of_bonding": 0, "is_polar": false, "nearest_neighbours_Å": {"N–O": 1.12, "Ir–F": 1.85}, "neighbours": {"Ir": "6 F (2 at 1.85 and 4 at 1.91 Å) [IrF₆ octahedron, angles 86 to 94°]", "N": "2 O at 1.12 Å (180° apart)", "O": "1 N at 1.12 Å", "F1": "1 Ir at 1.85 Å", "F2": "1 Ir at 1.91 Å"}, "lowest_mixture_of_other_formulas": [{"formula": "IrF6", "space_group": "Pnma", "share_of_atoms": 0.7, "formation_energy_eV_per_atom": -1.646, "structure_is_from": "the Materials Project"}, {"formula": "N2O4", "space_group": "Im-3", "share_of_atoms": 0.3, "formation_energy_eV_per_atom": -0.233, "structure_is_from": "the Materials Project"}], "energy_above_that_mixture_meV_per_atom": -51}, "notes_on_the_results": {"notes": ["DFT reaches this structure both by itself and after a learned potential has taken the relaxation's first steps. No distortion of lower symmetry was looked for, except any that an order of spins or orbitals brings, so the crystal may be unstable against one.", "The strongest bonds, judged by their lengths, form separate IrF₆ and NO₂ groups, and the shortest contact between those is N–F at 2.51 Å.", "Another structure of this formula, one from our own calculations in space group P2/m, is level with the crystal, and has nearly the same volume.", "The relaxed crystal is itself among the listed phases, one built by analogy with a form of CrNO₂F₆.", "By the formula's charges, its Ir has four 5d electrons, and in an octahedron spin–orbit coupling usually leaves such an ion with no moment (J = 0). So the real crystal may well have no moments on Ir, and no order of them. In our tests K₂OsBr₆ and Ba₂YIrO₆ kept their moments even with the coupling, though both are really non-magnetic (Warzanowski et al., doi:10.1103/PhysRevB.108.125120, 2023; and Hammerath et al., arXiv:1707.06027, 2017)."]}, "run_times": {"relaxation_and_ground_state": ["Our DFT code, r²SCAN+rVV10 single point, 19 runs: from 4 s (10 atoms, 96 k-points, spin-polarised, light settings) to 61 s (40 atoms, 32 k-points, spin-polarised, light settings) on 4 vCPUs, summing to 4.4 min.", "Our DFT code, r²SCAN+rVV10 single point (20 atoms, 48 k-points, spin-polarised, light settings): 6 s on 16 vCPUs (AMD EPYC).", "Our DFT code, r²SCAN+rVV10 relaxation, 5 runs (spin-polarised): from 7 s (10 atoms, 72 k-points, 2 steps) to 29 s (10 atoms, 144 k-points, 9 steps) on 4 vCPUs, summing to 85 s.", "Our DFT code, r²SCAN+rVV10 relaxation, 2 runs (20 atoms, 72 k-points, spin-polarised): 5 s (2 steps) and 20 s (11 steps) on 16 vCPUs (AMD EPYC).", "Our DFT code, r²SCAN+rVV10 single point with band energies (20 atoms, 144 k-points, bands at 101 k-points, spin-polarised): 18 s on 16 vCPUs (AMD EPYC).", "Our DFT code, r²SCAN+rVV10 single point with band energies (20 atoms, 144 k-points, bands at 51 k-points, spin-polarised): 3 s on one H100 GPU.", "Our DFT code, r²SCAN+rVV10 single point with band energies (20 atoms, 48 k-points, bands at 9 k-points, spin-polarised): 10 s on 4 vCPUs (AMD EPYC 9R45).", "Our DFT code, r²SCAN+rVV10+SOC single point with band energies (20 atoms, 48 k-points, bands at 9 k-points): 28 s on 4 vCPUs (AMD EPYC 9R45).", "Our DFT code, r²SCAN+rVV10+SOC single point with band energies (20 atoms, 48 k-points, with a search for the band edges over many further k-points): 4 s on one H100 GPU.", "Together these used 39 vCPU-minutes and 6 s of an H100."]}}